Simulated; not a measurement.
{"formula": "SrCoRhO6", "space_group": "P1", "property": "altermagnetism and spin splitting", "method": {"name": "r²SCAN+U (U = 2.3 eV on Co)", "program": "dft", "known_error": "Its classing of a given order agreed with a second analysis for all 137 antiferromagnets in our tests, so it is as sure as the calculated order and structure."}, "notes": ["The remaining notes are on the crystal's structure and ground state.", "The crystal's structure is within 0.1 Å of space group P312.", "r²SCAN+U can choose the wrong magnetic order, or give one to a crystal that really has none.", "With a U, an order of the d orbitals can distort a crystal far more than it really does."], "caution": "The crystal's structure or ground state is in some doubt; see the notes after the results.", "values": {"is_altermagnet": false, "largest_spin_moment_within_a_sphere_μB": 1.05}, "structure": {"cell": {"a": 4.968, "b": 5, "c": 5.41, "alpha": 89.95, "beta": 89.7, "gamma": 60.62}, "sites": [["Sr", "1a", 0, 0, 0], ["Co", "1a", 0.3296, 0.3277, 0.5007], ["Rh", "1a", 0.6657, 0.668, 0.5013], ["O", "1a", 0.0058, 0.6203, 0.3051], ["O", "1a", 0.0125, 0.3715, 0.6956], ["O", "1a", 0.3682, 0.0161, 0.3084], ["O", "1a", 0.3686, 0.6195, 0.6917], ["O", "1a", 0.6184, 0.0045, 0.6989], ["O", "1a", 0.6242, 0.3675, 0.3116]], "relaxed_in": "r²SCAN+U (U = 2.3 eV on Co)", "starting_structure": "a calculated one from the Alexandria database"}, "ground_state": {"method": "r²SCAN+U", "program": "dft", "energy_above_hull_meV_per_atom": 84, "magnetic_order": "antiferromagnetic"}, "notes_on_the_results": {"notes": ["In the calculated order, spins are opposed in half of the Co–Rh pairs at 2.88 Å and in none at 2.91 Å. The real crystal's pattern can be another.", "It isn't an altermagnet, since a translation takes one spin's atoms to the other's, which makes the two spins' bands the same at every k-point. None of the orders that were searched is one.", "The remaining notes are on the crystal's structure and ground state.", "The crystal's relaxation began in space group P312 with 9 atoms in the primitive cell, and didn't keep that symmetry.", "The crystal has moments on Rh, which has no U, and in our tests on such compounds the gap in r²SCAN+U was typically a third of HSE06's.", "The ground state leaves out spin–orbit coupling, which is strong on Rh, and can change or remove the moments, and with them the order and any gap."]}}